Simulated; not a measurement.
{"property": "adsorption energy", "adsorbate": "SiMe3Cl", "adsorbate_name": "chlorotrimethylsilane", "adsorbate_formula": "C3H9ClSi", "surface": "bare Cu₂O(111)", "series": ["Adsorption of trimethylsilyl compounds, Me3SiX, on bare Cu₂O(111), changing the group X", "Adsorption of the methylchlorosilanes on bare Cu₂O(111), changing the number of Cl", "Adsorption of SiMe3Cl on bare oxides, changing the oxide"], "definition": "The energy of the slab with one adsorbate, less those of the relaxed clean slab and the free adsorbate, so that a negative one means binding. It has no zero-point, thermal or spin–orbit term.", "method": "Plane-wave PAW DFT, with a dipole correction and Gaussian smearing of 0.01 eV, extrapolated to none. r²SCAN+rVV10 relaxed the slabs at a cutoff of 570 eV with the Γ point. rev-vdW-DF2, RPBE-D3, HSE06-D3 and ωB97M-V are self-consistent single points on those structures, at 510 eV (570 for ωB97M-V). D3 is the dftd3 library's, with zero damping for RPBE and Becke–Johnson damping for HSE06. The free adsorbate is in a box, at Γ, relaxed from a conformer that the learned potential OrbMol chose. The DFT code's cutoffs are the middle of a smooth edge, and its single points have its search for lower electronic states. The slab's runs have no spin, and that with the adsorbate was tested for a magnetic state.", "slab": "The slab was cut from the bulk crystal, with 4 trilayers, of which the lowest 2 are held. Its back is bare and relaxed. Its cell has 32 O and 64 Cu, and one adsorbate on one side, which is 0.81 per nm².", "search": "The learned potential PET-MAD with D3 and another learned potential proposed poses from 240 starts and 48 further moves. DFT took a few steps in 13 trials, and went on to relax 7. The search was for the whole molecule, and didn't look for its reactions, whose products may lie much lower. Starts were put in contact, so a barrier may lie between the gas and a structure here.", "known_errors": "Against 25 measured energies of small molecules on bare MgO, TiO₂ and ZnO, r²SCAN+rVV10 passed our check. It missed them by 0.12 eV on average (20% of their mean), always binding too strongly, and changes between like cases by 0.08 eV (23%). The other methods' errors in the energies were 9% in rev-vdW-DF2, 17% in RPBE-D3, 24% in HSE06-D3 and 19% in ωB97M-V. None of those adsorbates had Cl or Si, so this case counts as unchecked. In 76 adsorptions of molecules on silicon and, less often, its oxide and nitride, mostly weak ones, the mean differences from our values corrected to CCSD(T) were 8% (0.05 eV) for r²SCAN+rVV10, 10% for rev-vdW-DF2, 12% for ωB97M-V, 15% for RPBE-D3 and 17% for HSE06-D3. In 70 random cases, two searches that were at least as thorough as this one differed by over 0.05 eV in five (by up to 1.2 eV, or about 50%), and in a sixth only one of them found a minimum with the molecule whole. So a lower structure is missed in a few per cent or more. In 25 cases, 1.3 to 2 times the area moved the energy by 0.02 eV on average (1%), and 0.19 at most. In 27 cases on nine crystalline faces, a slab half as thick again moved it by 0.01 eV on average (1%) and 0.08 at most, but on rutile TiO₂(110) the thickness moved it by up to 0.3 eV (12%).", "notes": ["This is the stoichiometric face, whose singly bonded Cu have sunk sideways, 1.6 Å from their sites, and move easily. A face without them may be more stable, and wasn't tried.", "Relaxed again without the adsorbate, the slab ended 0.11 eV below its first form in r²SCAN+rVV10, and the energies count from that lower one. The search was then made again on the lowered slab, and its counts are of that second one."], "adsorption_energy_eV": {"r²SCAN+rVV10": -1.04, "rev-vdW-DF2": -0.88, "RPBE-D3": -1.02, "HSE06-D3": -1.26, "ωB97M-V": -1.17}, "agreement": "The 5 functionals agree on the sign. They span 0.38 eV, or 37% of r²SCAN+rVV10's value.", "lower_product_from_another_start": {"about": "So in r²SCAN+rVV10 the whole adsorbate is at best metastable. The barrier to this wasn't calculated and may be high, and other products may lie lower.", "binding": "It is split into C3H9Si (bonded to the surface's Cu and O) and Cl (bonded to the surface's Cu). Within the adsorbate 1 Si–Cl bond opened.", "energy_from_the_same_zero_eV": {"r²SCAN+rVV10": -2.09, "rev-vdW-DF2": -1.64, "RPBE-D3": -1.84, "HSE06-D3": -2.4, "ωB97M-V": -2.28}}, "log10_of_the_desorption_rate_per_s": {"about": "Only an estimate, which takes the binding energy for the barrier. Its prefactor of 1e16 per second is assumed, and could be off by two or three powers of ten. Each 0.1 eV of error in the energy is about another, and r²SCAN+rVV10 mostly binds too strongly, so the true rate is probably higher, and may lie outside the range. A reaction may come first.", "150 °C": {"r²SCAN+rVV10": 4, "range_over_the_functionals": [1, 6]}, "300 °C": {"r²SCAN+rVV10": 7, "range_over_the_functionals": [5, 8]}}, "in_r²SCAN+rVV10": {"geometry": {"about": "A bond here is a distance within 0.4 Å of the sum of two covalent radii, or 0.3 Å with H.", "binding": "Its Cl is bonded to 1 Cu of the surface.", "bonds_to_the_surface": {"adsorbate Cl (which had bonds to 1 Si) to surface Cu (which had bonds to 1 O)": {"ang": [2.21], "bond_index_ICOBI": [0.27]}}, "height_of_its_lowest_Cl_over_the_outermost_O_ang": 1.59, "its_most_changed_bonds_free_and_adsorbed_ang": {"Si–Cl": [[2.081, 2.162]], "Si–C": [[1.859, 1.846], [1.859, 1.849], [1.859, 1.856]]}, "largest_move_in_the_slab_but_for_H_ang": {"Cu": 0.8}, "shortest_distance_to_its_periodic_images_ang": 7.75}, "parts_of_the_energy_eV": {"straining_the_slab": 0.27, "straining_the_adsorbate": 0.08, "joining_the_two_in_those_shapes": -1.39}, "rVV10's_term_within_the_whole_eV": -0.37, "bader_charges_e": {"net_on_the_adsorbate's_atoms": 0.07, "at_its_closest_bonds_before_and_after": {"adsorbate Cl (which had bonds to 1 Si)": [-0.81, -0.74], "surface Cu (which had bonds to 1 O)": [0.33, 0.51]}}, "dipole_of_the_free_adsorbate_debye": 2.26, "shift_of_the_vacuum_level_on_adsorption_eV": -1.06, "other_relaxed_structures": [{"binding": "1 of its C is bonded to 1 Cu of the surface; 1 of its H is bonded to 1 Cu of the surface.", "closest_bonds": ["adsorbate C (which had bonds to 3 H and 1 Si) to surface Cu (which had bonds to 1 O), 2.28 Å", "adsorbate H (which had bonds to 1 C) to surface Cu (which had bonds to 1 O), 1.88 Å"], "energy_from_the_same_zero_eV": -0.74}], "structure": {"about": "In Å, from the slab's nearest atom, with z along the outward normal.", "cell_ang": [[11.965, 0.0, 0.0], [-5.982, 10.362, 0.0], [0.0, 0.0, 30.0]], "adsorbate": ["Si 1.03 0.33 3.56", "C 0.02 0.51 5.12", "H 0.68 0.78 5.95", "H -0.73 1.29 5.01", "H -0.48 -0.43 5.37", "C 1.72 1.94 2.99", "H 2.30 2.39 3.80", "H 2.40 1.81 2.14", "H 0.93 2.63 2.69", "C 2.25 -1.05 3.63", "H 2.67 -1.24 2.63", "H 3.07 -0.79 4.30", "H 1.80 -1.97 3.99", "Cl -0.48 -0.29 2.14"], "nearest_atoms_of_the_slab": ["Cu 0.00 0.00 0.00", "O 2.88 -1.51 0.43", "O 2.67 2.01 -0.48", "O -0.64 3.02 0.60", "Cu 0.92 2.52 -0.18", "Cu 2.71 0.18 -0.21", "Cu 4.23 2.94 -0.12", "Cu 1.37 -2.30 -0.19", "Cu 4.15 -2.64 -0.15", "Cu -1.89 -2.73 -0.06", "Cu -2.11 2.19 0.00", "Cu -0.73 4.68 -0.09", "O -3.47 -2.20 0.62", "Cu -3.64 -0.54 -0.09"]}}, "orbital_levels_from_the_vacuum_eV": {"about": "A thin slab's edges differ from a thick crystal's, and may be those of either face. An empty level within 1.2 eV of the vacuum is left out.", "r²SCAN+rVV10": {"free_adsorbate": {"highest_filled": -7.3}, "clean_slab_on_the_mesh": {"highest_filled": -5.04, "lowest_empty": -4.18}, "with_the_adsorbate_on_the_mesh": {"highest_filled": -3.99, "lowest_empty": -3.09, "shares_of_those_on_the_adsorbate": [0.0, 0.01]}}, "HSE06": {"free_adsorbate": {"highest_filled": -7.95}, "clean_slab_on_the_mesh": {"highest_filled": -5.63, "lowest_empty": -3.61}, "with_the_adsorbate_on_the_mesh": {"highest_filled": -4.63, "lowest_empty": -2.56, "shares_of_those_on_the_adsorbate": [0.0, 0.01]}}}, "runs_below": "They are those on the slab with its adsorbate, and any that ran out of memory. The references' had like inputs, and are left out with their warnings. The first steps were stopped after six on purpose, which the DFT code can call a failure.", "run_times": ["relaxations with a learned potential, and not DFT, 2 runs (110 atoms): 39 to 41 s each on one shared H100.", "search for poses with the learned potential PET-MAD-S 1.6.0 and D3, 2 runs (110 atoms): 905 to 1,136 s each on 16 vCPUs (AMD EPYC).", "r²SCAN+rVV10 first steps from several poses in the DFT code, 8 runs (110 atoms): 278 to 524 s each on 8 vCPUs (AMD EPYC, Intel Xeon).", "r²SCAN+rVV10 relaxation, 14 runs (110 atoms): 62 to 418 s each on 8 vCPUs (AMD EPYC).", "r²SCAN+rVV10 single point, 5 runs (110 atoms): 287 to 519 s each on 8 vCPUs (AMD EPYC).", "run in the DFT code that needed more memory, 2 runs: 212 to 294 s each on 8 vCPUs (AMD EPYC).", "r²SCAN+rVV10 single point, 2 runs (110 atoms): 157 to 166 s each on 16 vCPUs (AMD EPYC).", "rev-vdW-DF2 and RPBE single points, 2 runs (110 atoms): 55 to 78 s each on 8 vCPUs (AMD EPYC).", "HSE06 single point, 2 runs (110 atoms): 21 to 26 s each on one H200.", "ωB97M-V single point (110 atoms): 33 s on one H100.", "ωB97M-V single point (110 atoms): 37 s on one H200."]}